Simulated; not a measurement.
{"formula": "TaCr2", "space_group": "Fd-3m", "property": "Raman spectrum", "method": {"name": "harmonic modes at Γ, from force constants by perturbation theory in r²SCAN", "program": "The DFT code, with our own scripts for the modes and their symmetries", "known_error": "In our tests on 8 metals, half of 23 measured Raman lines were met within 2.1%, but three were 13 to 15% off."}, "notes": ["The lines' areas aren't calculated.", "The k-points can move a metal's low modes far: in our tests a denser mesh raised one by half in one metal, and made a large imaginary one real in another.", "The values leave out spin–orbit coupling.", "The remaining notes are on the crystal's structure and ground state.", "r²SCAN puts the magnetic metals Cr, Fe and Co too low in energy beside many of their compounds, so one that has been made can seem unstable, most of all where that element is among its competing phases."], "caution": "Some of these results are doubtful; see the notes after them.", "values": {"lines_allowed_by_symmetry": 1, "strongest_line_cm-1": 153, "strongest_line_percent_of_area": null, "strongest_line_efficiency_1e-9_per_cm_per_sr": null, "total_efficiency_1e-9_per_cm_per_sr": null, "lines": [{"frequency_cm-1": 153, "symmetry": "T2g", "kinetic_energy_and_motion": "Ta 100%"}], "optical_modes_by_where_symmetry_allows_them": {"Raman": "T2g", "infrared": "2T1u", "neither Raman nor infrared": "A2u + Eu + T2u"}}, "structure": {"origin_choice": 2, "cell": {"a": 6.893}, "sites": [["Ta", "8a", 0.125, 0.125, 0.125], ["Cr", "16d", 0.5, 0.5, 0.5]], "relaxed_in": "r²SCAN", "starting_structure": "a calculated one from the Materials Project"}, "ground_state": {"method": "r²SCAN", "program": "dft", "energy_above_hull_meV_per_atom": 60, "magnetic_order": "none"}, "notes_on_the_results": {"notes": ["In r²SCAN the crystal has no gap, so any laser would be in resonance.", "A separate calculation of its harmonic spectrum, by frozen waves, found no imaginary mode at its own wavevectors."]}, "run_times": {"this_property": ["r²SCAN DFPT Γ-point phonons with their ground state (6 atoms, 10×10×10 k-mesh): 89 s on 16 vCPUs (AMD EPYC)."]}}